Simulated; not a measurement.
{"material": "amorphous Al₀.₈Ga₀.₂O₁.₂₉N₀.₁₄ on GaN", "family": "amorphous insulators on GaN and silicon carbide", "design": {"channel": "GaN", "host": "Al", "guest": "Ga", "share": 0.2, "nitrogen": 0.1}, "what": "one cell of amorphous Al₀.₈Ga₀.₂O₁.₂₉N₀.₁₄", "formula": "Al41Ga10N7O66", "method": "Quenched from the melt with the learned potential PET-MAD, which also gave the vibrations, and relaxed with its cell in r²SCAN (our DFT code). The gap with vibrations is from one snapshot, so its difference from the gap at rest is noisy. A gap is at Γ. It passes over one filled level for every 20 anions, and up to as many empty ones that are spread over fewer than ten atoms. The optical permittivity is from r²SCAN in VASP.", "check_against_measurements": {"summary": "Barriers for holes were compared with 18 photoemission values from three groups, mostly of simple oxides on GaN. A change of insulator within one group's values was 0.63 eV off, against 1.03 eV for predicting no change, but among the metal oxides alone it was hardly better than predicting no change. Barriers for electrons failed the same check (1.6 eV off, no better than no change), and oxynitrides, the interface's own dipole and the other properties are unchecked.", "properties": {"barrier for holes": {"bar": "missed, with an error in a change of 0.63 eV, where 0.5 was allowed and predicting no change gives 1.03", "least_change_taken_as_resolved": "0.65 eV"}}, "failed": {"barrier for electrons": "an error in a change of 1.63 eV, against a bar of 0.50 and 1.60 for predicting no change"}}, "known_limit": "Against 12 measured cases on GaN and SiC, ten of this method's conduction edges were within about 0.8 eV, as often high as low. MgO's was about 3 eV too low, and that of an oxide of Al and Ti 1.5 eV too high. So a change in the barrier for electrons between insulators was no better than predicting none.", "caveats": ["By our own rule, a cell is partly crystallised if its cations' strongest Bragg peak is over half a perfect crystal's. Glassy ones have 0.15 to 0.4 of it, and some lie between.", "The hybrid's gaps of these glasses can miss those of real films by about 2 eV either way. Silica's is 9.9 eV against a measured 8.9 (Afanas'ev and Stesmans, 2000), and MgO's barriers on GaN are 2.3 eV for holes and 0.1 for electrons, against a measured 1.2 and 2.8 (Supardan and colleagues, 2019)."], "quench_ps": 14.1, "partly_crystallised": false, "gap_ev": {"r2scan": 3.73, "hse06": 4.723, "dielectric_dependent_pbe0": 6.521, "dielectric_dependent_pbe0_with_vibrations": 6.56}, "cations": {"Al": {"anions_around": 4.317, "median_bond_angstrom": 1.799}, "Ga": {"anions_around": 4.3, "median_bond_angstrom": 1.896}}, "largest_force_left_ev_angstrom": 0.036, "structure_from_learned_potential": {"lattice_angstrom": [[11.699, 0.0, 0.0], [0.0, 11.699, 0.0], [0.0, 0.0, 11.699]], "sites_fractional": [["O", 0.4312, 0.2866, 0.1288], ["O", 0.2405, 0.4069, 0.1176], ["O", 0.5946, 0.7336, 0.3284], ["O", 0.6203, 0.2822, 0.9413], ["Al", 0.8744, 0.2573, 0.0768], ["O", 0.6947, 0.7695, 0.9093], ["Al", 0.1472, 0.3533, 0.7919], ["O", 0.6841, 0.9051, 0.4356], ["Al", 0.3715, 0.4919, 0.4597], ["O", 0.0364, 0.454, 0.7713], ["O", 0.7905, 0.0531, 0.2783], ["O", 0.5413, 0.1401, 0.7408], ["Al", 0.037, 0.928, 0.2185], ["N", 0.8714, 0.5766, 0.6655], ["Al", 0.5102, 0.2319, 0.8466], ["O", 0.4862, 0.376, 0.8087], ["Al", 0.5977, 0.403, 0.5525], ["Al", 0.1667, 0.7998, 0.7803], ["Al", 0.5931, 0.6008, 0.3943], ["Al", 0.0357, 0.9919, 0.4766], ["Ga", 0.1533, 0.4388, 0.3857], ["Ga", 0.7808, 0.0384, 0.4379], ["Al", 0.3559, 0.436, 0.8443], ["Al", 0.9941, 0.2358, 0.521], ["O", 0.7581, 0.1724, 0.0866], ["Al", 0.4695, 0.0426, 0.9989], ["Al", 0.725, 0.8083, 0.3212], ["O", 0.9895, 0.803, 0.2745], ["Al", 0.9976, 0.6918, 0.9774], ["O", 0.853, 0.6477, 0.0039], ["O", 0.2629, 0.7514, 0.3908], ["Al", 0.6144, 0.2287, 0.0863], ["O", 0.8258, 0.7053, 0.3746], ["O", 0.2156, 0.1545, 0.0639], ["Ga", 0.5998, 0.4763, 0.1367], ["O", 0.0925, 0.3236, 0.4626], ["Al", 0.7595, 0.2597, 0.5971], ["Al", 0.6412, 0.4171, 0.8397], ["O", 0.6536, 0.3318, 0.1948], ["O", 0.2747, 0.789, 0.8799], ["O", 0.1584, 0.9338, 0.7213], ["O", 0.9567, 0.2094, 0.9656], ["Al", 0.1542, 0.7171, 0.4951], ["Al", 0.9512, 0.9743, 0.98], ["N", 0.7045, 0.8458, 0.1649], ["O", 0.4611, 0.3904, 0.513], ["O", 0.6417, 0.7301, 0.6289], ["O", 0.1803, 0.9039, 0.1735], ["O", 0.0454, 0.0996, 0.5821], ["O", 0.4494, 0.5154, 0.1625], ["O", 0.019, 0.6552, 0.4532], ["Al", 0.615, 0.8622, 0.8216], ["Ga", 0.2546, 0.5701, 0.6523], ["O", 0.4448, 0.6104, 0.4057], ["O", 0.6215, 0.5689, 0.7685], ["N", 0.6482, 0.5197, 0.9914], ["O", 0.7783, 0.1746, 0.7429], ["O", 0.8054, 0.4247, 0.8519], ["N", 0.4853, 0.7276, 0.0364], ["Ga", 0.7285, 0.0143, 0.1282], ["O", 0.0493, 0.0346, 0.3317], ["Al", 0.9513, 0.4061, 0.2199], ["Al", 0.0762, 0.0506, 0.7269], ["Ga", 0.547, 0.7932, 0.1693], ["O", 0.7948, 0.9603, 0.989], ["Al", 0.5158, 0.6631, 0.6925], ["Ga", 0.11, 0.1598, 0.9436], ["N", 0.0883, 0.204, 0.7868], ["Al", 0.3628, 0.3983, 0.2043], ["O", 0.3811, 0.5523, 0.9274], ["O", 0.9644, 0.0316, 0.1348], ["O", 0.4693, 0.8304, 0.5232], ["O", 0.3568, 0.9496, 0.0322], ["N", 0.062, 0.5074, 0.2649], ["O", 0.5718, 0.0796, 0.101], ["O", 0.4112, 0.1692, 0.9419], ["Ga", 0.0128, 0.6282, 0.7128], ["O", 0.7072, 0.1194, 0.5528], ["Al", 0.718, 0.3868, 0.3266], ["Al", 0.1554, 0.5341, 0.1355], ["Al", 0.406, 0.8289, 0.931], ["Al", 0.6652, 0.0841, 0.6947], ["O", 0.0756, 0.5785, 0.0235], ["O", 0.0353, 0.7285, 0.836], ["O", 0.2585, 0.4354, 0.7273], ["Al", 0.9339, 0.5896, 0.349], ["Al", 0.5875, 0.6548, 0.9254], ["O", 0.6455, 0.5138, 0.2891], ["Al", 0.6085, 0.8608, 0.5586], ["O", 0.4062, 0.591, 0.6334], ["O", 0.5191, 0.9417, 0.9016], ["Al", 0.9541, 0.7964, 0.4202], ["O", 0.8972, 0.1712, 0.4239], ["O", 0.9019, 0.3135, 0.6208], ["O", 0.4153, 0.8264, 0.2578], ["Al", 0.3832, 0.6112, 0.0627], ["Al", 0.4198, 0.7632, 0.4015], ["O", 0.8726, 0.4115, 0.0852], ["Al", 0.8071, 0.507, 0.9836], ["O", 0.107, 0.9994, 0.9636], ["N", 0.1548, 0.6907, 0.6559], ["Ga", 0.9131, 0.174, 0.8147], ["O", 0.5024, 0.7517, 0.8124], ["O", 0.6503, 0.9342, 0.6925], ["Ga", 0.2629, 0.7839, 0.234], ["O", 0.9549, 0.8281, 0.0285], ["Al", 0.2203, 0.9963, 0.0611], ["O", 0.9511, 0.0202, 0.8199], ["O", 0.6976, 0.327, 0.4622], ["O", 0.2561, 0.3333, 0.906], ["Al", 0.8937, 0.4335, 0.7243], ["O", 0.6738, 0.3641, 0.6774], ["O", 0.2269, 0.5398, 0.4935], ["Al", 0.316, 0.2646, 0.0302], ["Al", 0.9321, 0.1201, 0.2755], ["O", 0.261, 0.6491, 0.1493], ["O", 0.9524, 0.2564, 0.2084], ["O", 0.0874, 0.8537, 0.4875], ["Al", 0.7946, 0.8036, 0.0246], ["O", 0.6508, 0.5446, 0.5236], ["O", 0.8952, 0.9308, 0.4752], ["O", 0.8562, 0.4544, 0.3272], ["O", 0.3081, 0.4145, 0.3408], ["Al", 0.7246, 0.6048, 0.6468]]}, "structure_after_r2scan": {"lattice_angstrom": [[11.964, -0.179, -0.168], [-0.179, 11.927, 0.062], [-0.168, 0.062, 11.263]], "sites_fractional": [["O", 0.4035, 0.2963, 0.1331], ["O", 0.2535, 0.4821, 0.1037], ["O", 0.6019, 0.7189, 0.3285], ["O", 0.6237, 0.2782, 0.9339], ["Al", 0.8827, 0.2686, 0.0682], ["O", 0.6782, 0.7559, 0.916], ["Al", 0.1506, 0.3526, 0.7976], ["O", 0.6896, 0.8974, 0.4341], ["Al", 0.3683, 0.4881, 0.4656], ["O", 0.039, 0.4475, 0.778], ["O", 0.7944, 0.0517, 0.2727], ["O", 0.5426, 0.1326, 0.7313], ["Al", 0.0443, 0.9471, 0.2169], ["N", 0.8746, 0.5661, 0.6573], ["Al", 0.5149, 0.2274, 0.8347], ["O", 0.4823, 0.3678, 0.805], ["Al", 0.5978, 0.4001, 0.5522], ["Al", 0.1594, 0.8018, 0.7808], ["Al", 0.5836, 0.5853, 0.3864], ["Al", 0.0354, 0.9969, 0.4782], ["Ga", 0.1489, 0.4407, 0.3918], ["Ga", 0.7849, 0.0344, 0.4379], ["Al", 0.3631, 0.4344, 0.846], ["Al", 0.9874, 0.2353, 0.526], ["O", 0.778, 0.1704, 0.0767], ["Al", 0.4764, 0.0331, 0.9963], ["Al", 0.7284, 0.7976, 0.3211], ["O", 0.9833, 0.8253, 0.2624], ["Al", 0.9812, 0.7006, 0.9723], ["O", 0.8435, 0.6495, 0.0055], ["O", 0.2725, 0.7607, 0.4061], ["Al", 0.6434, 0.2193, 0.0762], ["O", 0.8351, 0.7044, 0.3713], ["O", 0.2228, 0.1452, 0.0586], ["Ga", 0.5884, 0.4604, 0.1348], ["O", 0.077, 0.3332, 0.4721], ["Al", 0.7519, 0.2538, 0.6058], ["Al", 0.6377, 0.4173, 0.8383], ["O", 0.6556, 0.3198, 0.1918], ["O", 0.2699, 0.7929, 0.8812], ["O", 0.1456, 0.9328, 0.7173], ["O", 0.9661, 0.2333, 0.9551], ["Al", 0.1555, 0.7358, 0.498], ["Al", 0.9413, 0.975, 0.9729], ["N", 0.7015, 0.8423, 0.164], ["O", 0.4665, 0.3897, 0.4976], ["O", 0.6686, 0.7289, 0.6411], ["O", 0.187, 0.9217, 0.1843], ["O", 0.041, 0.1034, 0.5839], ["O", 0.4526, 0.5149, 0.1728], ["O", 0.025, 0.6688, 0.452], ["Al", 0.6079, 0.8485, 0.8237], ["Ga", 0.2576, 0.5763, 0.6554], ["O", 0.4393, 0.6031, 0.3972], ["O", 0.6168, 0.5621, 0.7627], ["N", 0.6402, 0.5111, 0.99], ["O", 0.7717, 0.1699, 0.7537], ["O", 0.802, 0.4305, 0.8541], ["N", 0.4729, 0.7206, 0.0417], ["Ga", 0.7303, 0.0057, 0.1245], ["O", 0.0474, 0.0505, 0.3321], ["Al", 0.9511, 0.4118, 0.2245], ["Al", 0.0774, 0.053, 0.7322], ["Ga", 0.5469, 0.7851, 0.1722], ["O", 0.7863, 0.9574, 0.9801], ["Al", 0.519, 0.6689, 0.6676], ["Ga", 0.1028, 0.1566, 0.9506], ["N", 0.0986, 0.2027, 0.7875], ["Al", 0.3469, 0.4101, 0.1993], ["O", 0.4071, 0.5527, 0.9239], ["O", 0.9672, 0.0416, 0.1239], ["O", 0.4914, 0.7879, 0.5459], ["O", 0.3602, 0.9482, 0.0357], ["N", 0.0579, 0.5161, 0.272], ["O", 0.5848, 0.0793, 0.0937], ["O", 0.422, 0.1578, 0.9351], ["Ga", 0.0143, 0.6252, 0.7046], ["O", 0.7096, 0.1121, 0.5521], ["Al", 0.7211, 0.381, 0.3265], ["Al", 0.1488, 0.5727, 0.1475], ["Al", 0.4031, 0.8212, 0.9336], ["Al", 0.6652, 0.0757, 0.6985], ["O", 0.0646, 0.6036, 0.0314], ["O", 0.0267, 0.731, 0.8268], ["O", 0.2556, 0.443, 0.735], ["Al", 0.9331, 0.587, 0.362], ["Al", 0.5597, 0.6375, 0.9228], ["O", 0.6463, 0.5005, 0.2887], ["Al", 0.6284, 0.8488, 0.5639], ["O", 0.407, 0.5798, 0.6275], ["O", 0.5162, 0.929, 0.9018], ["Al", 0.9577, 0.8028, 0.4108], ["O", 0.8914, 0.173, 0.4228], ["O", 0.8981, 0.301, 0.6392], ["O", 0.4289, 0.8317, 0.2744], ["Al", 0.3673, 0.6004, 0.0714], ["Al", 0.4235, 0.7499, 0.4109], ["O", 0.8685, 0.4167, 0.0879], ["Al", 0.7961, 0.5114, 0.988], ["O", 0.1034, 0.996, 0.9606], ["N", 0.1585, 0.6914, 0.658], ["Ga", 0.9182, 0.1838, 0.8006], ["O", 0.4958, 0.7425, 0.8012], ["O", 0.649, 0.9294, 0.6975], ["Ga", 0.276, 0.8083, 0.2426], ["O", 0.9396, 0.8323, 0.0153], ["Al", 0.2248, 0.992, 0.0522], ["O", 0.9486, 0.0315, 0.8178], ["O", 0.6987, 0.3256, 0.4679], ["O", 0.266, 0.332, 0.9132], ["Al", 0.8973, 0.4322, 0.7331], ["O", 0.6677, 0.3555, 0.6831], ["O", 0.2291, 0.5341, 0.4976], ["Al", 0.33, 0.24, 0.0163], ["Al", 0.9298, 0.1273, 0.2708], ["O", 0.2598, 0.6797, 0.1584], ["O", 0.9583, 0.2646, 0.2077], ["O", 0.0925, 0.8657, 0.4775], ["Al", 0.7842, 0.8003, 0.0223], ["O", 0.6438, 0.544, 0.5264], ["O", 0.8993, 0.9304, 0.4754], ["O", 0.8569, 0.4532, 0.3341], ["O", 0.2932, 0.4107, 0.3405], ["Al", 0.728, 0.598, 0.654]]}, "run_times": ["r²SCAN and HSE06 on the channel's crystal in our DFT code (4 atoms): 11 s on 16 vCPUs (Intel Xeon).", "melt, quench and vibrations of the glass with PET-MAD, 6 runs (124 atoms): 2,200 to 2,322 s each on 4 vCPUs (AMD EPYC).", "r²SCAN relaxation of the glass in our DFT code, 6 runs (124 atoms): 117 to 654 s each on 16 vCPUs (AMD EPYC, Intel Xeon).", "levels of the glass in our DFT code, once with HSE06 and twice with dielectric-dependent PBE0, 6 runs (124 atoms): 199 to 460 s each on 16 vCPUs (AMD EPYC, Intel Xeon).", "melt and quench of the insulator on the channel with PET-MAD, 10 runs (310 atoms): 1,285 to 2,459 s each on 16 vCPUs (AMD EPYC).", "r²SCAN relaxation of the stack in our DFT code, 10 runs (400 atoms): 300 to 964 s each on 16 vCPUs (AMD EPYC, Intel Xeon)."]}